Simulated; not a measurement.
{"material": "amorphous In₆₀Ga₃₅Sn₅ oxide", "nominal_atomic_percent": {"Ga": 13.86, "In": 23.76, "O": 60.4, "Sn": 1.98}, "how_its_cells_were_made": "The learned potential PET-MAD-S 1.6 cooled 6 melts of about 101 atoms (starting temperature 3200 to 3600 K) at 71 to 80 K/ps, with its pressure corrected to DFT's, to 45% of their starting temperature, and then to 300 K in a few ps. VASP, in r²SCAN+rVV10 without spin, then relaxed each glass's atoms and volume at 0 K. Springs kept the hot anions from pairing. So fast a quench leaves more disorder than a real glass has, and the composition may really crystallise or unmix.", "cell": "Number 5 of 6. One cell's values scatter about the glass's.", "atoms_in_the_cell": {"Ga": 14, "In": 24, "O": 61, "Sn": 2}, "structure": {"method": "A learned potential's quench, last relaxed in r²SCAN+rVV10 by our DFT code.", "cubic_cell_side_angstrom": 10.823, "positions_angstrom": {"Ga": [[1.87, 7.41, 7.99], [2.09, 0.86, 8.35], [3.54, 3.73, 5.66], [2.65, 5.9, 0.12], [8.97, 0.07, 5.33], [0.45, 4.34, 4.14], [4.13, 5.19, 7.97], [7.37, 10.54, 8.23], [7.09, 1.79, 0.25], [1.54, 6.98, 2.8], [4.66, 0.15, 10.69], [8.65, 3.55, 9.65], [6.84, 10.6, 2.58], [3.24, 4.53, 2.85]], "In": [[4.07, 7.28, 5.33], [10.26, 9.13, 2.82], [3.35, 2.96, 10.62], [1.58, 1.18, 2.27], [8.83, 2.69, 3.38], [5.15, 2.32, 2.64], [8.99, 6.11, 1.76], [4.53, 0.37, 5.69], [7.56, 8.8, 10.82], [4.96, 6.97, 1.91], [10.1, 6.3, 9.43], [10.28, 9.27, 8.21], [0.48, 3.75, 1.0], [1.56, 9.96, 5.32], [5.56, 2.17, 8.04], [10.3, 6.68, 5.91], [0.82, 3.91, 7.82], [1.9, 9.22, 0.1], [7.31, 7.14, 7.28], [7.38, 8.21, 3.92], [5.99, 5.31, 10.32], [4.78, 8.03, 9.0], [10.5, 0.71, 10.34], [6.46, 5.24, 4.63]], "O": [[9.24, 1.88, 5.34], [0.38, 10.34, 1.27], [10.54, 4.16, 5.87], [5.18, 1.93, 0.58], [3.81, 9.33, 5.04], [7.57, 2.99, 7.97], [4.71, 2.41, 6.06], [5.38, 8.75, 2.86], [3.13, 2.82, 1.95], [1.24, 1.93, 0.33], [2.29, 3.82, 4.35], [9.33, 7.89, 4.48], [3.55, 6.46, 3.46], [2.55, 0.51, 3.94], [8.86, 10.35, 7.07], [0.89, 6.17, 4.41], [9.28, 7.44, 7.78], [0.81, 8.54, 6.71], [4.96, 4.13, 3.53], [2.6, 0.33, 6.71], [5.19, 0.46, 3.48], [1.72, 5.23, 1.94], [9.54, 4.68, 3.18], [2.8, 4.01, 7.34], [1.82, 8.78, 3.36], [6.21, 7.36, 5.45], [6.05, 0.32, 7.05], [0.82, 7.81, 9.56], [7.39, 1.65, 2.19], [1.07, 10.36, 9.24], [4.61, 5.27, 6.04], [5.79, 7.37, 0.05], [6.98, 6.35, 2.79], [3.79, 9.56, 9.83], [8.14, 5.57, 6.1], [2.71, 7.52, 1.07], [8.46, 6.92, 10.67], [3.64, 1.35, 9.29], [0.16, 2.68, 2.88], [10.71, 7.34, 1.87], [6.55, 0.9, 9.48], [9.79, 4.78, 0.15], [1.8, 4.41, 10.19], [8.2, 9.18, 2.07], [3.51, 7.79, 7.24], [4.27, 5.15, 0.88], [8.97, 2.02, 10.65], [6.26, 10.37, 0.77], [7.52, 10.31, 4.35], [0.75, 6.01, 7.61], [6.75, 8.79, 8.61], [4.8, 3.87, 9.17], [7.21, 3.78, 10.81], [7.36, 3.41, 4.75], [8.96, 10.06, 9.71], [9.61, 4.42, 8.37], [3.27, 6.4, 9.23], [0.6, 1.97, 8.42], [10.53, 10.48, 4.41], [5.82, 6.16, 8.36], [3.24, 10.64, 1.27]], "Sn": [[8.62, 3.58, 6.38], [3.67, 9.83, 3.07]]}}, "density": {"method": "The volume that VASP's r²SCAN+rVV10 gave after the learned potential's quench.", "known_error": "It was 4% from the measured density (root mean square) in 45 oxide glasses and dense films.", "g_per_cm3": 6.48}, "thermal_conductivity": {"method": "Calculated by the harmonic theory of Allen and Feldman, in r²SCAN+rVV10 without spin, by our plane-wave PAW DFT code. That relaxed the cell's atoms again at its volume, to 0.003 eV/Å, and found its force constants by perturbation theory, at 500 eV and Γ. They were interpolated to 4×4×4 wavevectors, with the long-ranged forces of the Born charges. A mode's diffusivity sums its couplings to the others by the heat flux, and we gave that sum's delta function a Gaussian's standard deviation of 1 meV, which is four spacings of the lower half of the modes. The modes have Bose–Einstein statistics, and the structure is frozen at every temperature. Anharmonicity, the long free paths of sound waves, any electrons' heat and a film's interfaces are left out.", "known_error": "It usually reads low, and it failed its check on films. For about 55 bulk oxide glasses at room temperature, it gave a median 0.8 of the measured value, and 0.65 to 1.1 for eight in ten. About a quarter of those were measured as diffusivities, which we multiplied by our own heat capacities. For 19 oxide and nitride films the median was 0.8 too, but that range was 0.5 to 1.6, and it predicted the changes between one laboratory's films no better than assuming none. In–Zn and In–Ga–Zn oxides read 0.45 to 0.75, and no oxide of Hf or Zr could be checked. Other temperatures are nearly unchecked, and the cold values can be much lower still, as Si₃N₄'s was at 100 K.", "at_300_k_w_per_m_k": 0.826, "along_x_y_and_z_at_300_k_w_per_m_k": [0.809, 0.847, 0.822], "by_temperature_w_per_m_k": {"100 K": 0.442, "150 K": 0.596, "200 K": 0.703, "250 K": 0.776, "300 K": 0.826, "400 K": 0.886, "500 K": 0.919, "600 K": 0.938}}, "dielectric_response": {"method": "Perturbation theory in r²SCAN+rVV10 by our DFT code, on a shifted 2×2×2 mesh, with the ions' part from the harmonic modes at Γ. One soft mode can dominate that part in a cell.", "known_error": "These weren't themselves checked against measurements. In 356 oxide cells both constants were a median 2% above those of a method in VASP, whose static constant erred by about 25% against measured oxides. That one was 1.6 to 1.8 times too high for five of nine films with much La or Zr, and only 0.4 to 0.6 of the four highest measured constants, those of Nb₂O₅, SrTa₂O₆, LaLuO₃ and a bismuth borate.", "electronic_dielectric_constant": 4.25, "static_dielectric_constant": 14.9, "mean_born_charges_e": {"Ga": 3.08, "In": 3.28, "O": -2.13, "Sn": 3.94}}, "run_times": ["r²SCAN+rVV10 relaxation, perturbation theory with a field and Allen–Feldman sums in our DFT code (101 atoms): 608 s on 16 vCPUs (AMD EPYC)."]}